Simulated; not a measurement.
{"formula": "BP", "space_group": "F-43m", "property": "an insulator's gap by self-consistent GW, with excitons in the screening", "method": {"name": "QSGW with the vertex, starting from the crystal as relaxed in r²SCAN", "program": "VASP 6.6.1; our DFT code", "as_run": ["QSGW with the vertex, by VASP on top of our DFT code's G₀W₀, on the structure that r²SCAN relaxed in our DFT code, without spin–orbit coupling or phonons. Starting from HSE06, the levels and orbitals are iterated in both G and the screening, first plainly and then with the attraction between electrons and holes in the screening."], "by_quantity": ["band gap, least direct gap: QSGW with the vertex"], "in_general": "Quasiparticle self-consistent GW, with a vertex that adds the attraction between electrons and holes to its screening, and so removes most of plain QSGW's excess. A like method missed measured gaps by 0.3 eV on average over 101 crystals (Großmann and colleagues, 2025). Spin–orbit coupling and phonons, which both narrow gaps, are left out. Our DFT code calculates the first step and VASP the further cycles. Our own scripts extrapolate the first step in plane waves and k-points, add the cycles' change, corrected for their coarse mesh, and interpolate onto denser bands."}, "notes": ["QSGW with the vertex, by VASP on top of our DFT code's G₀W₀, on the structure that r²SCAN relaxed in our DFT code, without spin–orbit coupling or phonons. Starting from HSE06, the levels and orbitals are iterated in both G and the screening, first plainly and then with the attraction between electrons and holes in the screening.", "The attraction between electrons and holes makes the electrons screen more strongly, and that is what narrows the gap."], "structure": {"cell": {"a": 4.537}, "sites": [["B", "4a", 0, 0, 0], ["P", "4c", 0.25, 0.25, 0.25]], "relaxed_in": "r²SCAN", "starting_structure": "a measured one from the Crystallography Open Database"}, "values": {"band_gap_by_QSGW_with_the_vertex_in_eV": 2.25, "least_direct_gap_by_QSGW_with_the_vertex_in_eV": 4.61}, "notes_on_the_results": {"notes": ["Band gap by QSGW with the vertex: 2.25 eV, indirect, from Γ to a point near k = (0.83, 0, 0). The least direct gap is 4.61 eV, at Γ. Here k is in the reciprocal axes of the conventional cell.", "Between the two edge states HSE06 gives a gap of 1.96 eV, one step of GW from it gives 2.32, QSGW gives 2.37 and QSGW with the vertex gives 2.25."], "on_the_method": {"caveats": ["The vertex's step is from 64 k-points, with 4 filled bands and 33 empty ones. The numerical error is about ±0.10 eV, its largest part from the first step's extrapolations."], "uncertainty_of_the_calculation": {"band gap": "0.1 eV"}}}, "run_times": {"this_calculation": ["Our DFT code, G₀W₀@HSE06 quasiparticle energies with their ground state, 2 runs (2 atoms, 57 bands, 100 eV screening cutoff): 15 s (6×6×6 k-mesh) and 31 s (8×8×8 k-mesh) on 4 vCPUs (AMD EPYC).", "Our DFT code, G₀W₀@r²SCAN quasiparticle energies with their ground state, 4 runs (2 atoms, 16 k-points): from 2 s (57 bands, 100 eV screening cutoff) to 27 s (783 bands, 600 eV screening cutoff) on 4 vCPUs (Intel Xeon), summing to 46 s.", "Our DFT code, r²SCAN single point with band energies (2 atoms, 7×7×7 k-mesh, bands at 38 k-points): 1 s on 4 vCPUs (Intel Xeon)."]}}